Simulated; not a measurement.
{"formula": "Ba5Ga2Ge7", "space_group": "C2/m", "property": "electric field gradients and quadrupole couplings", "method": {"name": "r²SCAN", "program": "dft", "known_error": "In our tests on 74 crystals, 83 quadrupole couplings of various elements lay typically 10% from the measured ones, and within 25% four times in five, though small ones can be far off."}, "notes": ["The gradients are for atoms at rest. Vzz is the tensor's principal value of largest size. A coupling is the size of eQVzz/h, for the isotope's tabulated quadrupole moment Q (Stone, IAEA, INDC(NDS)-0833, 2021). A site's number counts its element's sites in the structure's order."], "caution": "Some of these results are doubtful; see the notes after them.", "structure": {"cell": {"a": 8.645, "b": 10.333, "c": 18.609, "beta": 103.31}, "sites": [["Ba", "4g", 0, 0.2102, 0], ["Ba", "4h", 0, 0.2508, 0.5], ["Ba", "4i", 0.26, 0, 0.855], ["Ba", "8j", 0.1549, 0.2249, 0.2899], ["Ga", "4i", 0.2732, 0, 0.57], ["Ga", "4i", 0.437, 0, 0.2336], ["Ge", "4i", 0.0834, 0, 0.651], ["Ge", "4i", 0.1431, 0, 0.1447], ["Ge", "4i", 0.2074, 0, 0.4335], ["Ge", "4i", 0.3184, 0, 0.0471], ["Ge", "4i", 0.4438, 0, 0.3674], ["Ge", "8j", 0.1484, 0.3144, 0.858]], "relaxed_in": "r²SCAN", "starting_structure": "a guess, made by putting other elements into another crystal's structure, and relaxing or resizing it with learned potentials"}, "values": {"sites": {"Ba1": {"Vzz_1e21_V_per_m2": 1.61, "asymmetry": 0.86, "isotope": "137Ba", "quadrupole_coupling_size_MHz": 9.18, "highest_NQR_line_MHz": 5.13}, "Ba2": {"Vzz_1e21_V_per_m2": -2.39, "asymmetry": 0.67, "isotope": "137Ba", "quadrupole_coupling_size_MHz": 13.6, "highest_NQR_line_MHz": 7.31}, "Ba3": {"Vzz_1e21_V_per_m2": 4.2, "asymmetry": 0.4, "isotope": "137Ba", "quadrupole_coupling_size_MHz": 24.0, "highest_NQR_line_MHz": 12.3}, "Ba4": {"Vzz_1e21_V_per_m2": -3.37, "asymmetry": 0.41, "isotope": "137Ba", "quadrupole_coupling_size_MHz": 19.2, "highest_NQR_line_MHz": 9.89}, "Ga1": {"Vzz_1e21_V_per_m2": 5.6, "asymmetry": 0.52, "Vzz_axis": "along b", "isotope": "69Ga", "quadrupole_coupling_size_MHz": 23.2, "highest_NQR_line_MHz": 12.1}, "Ga2": {"Vzz_1e21_V_per_m2": 2.0, "asymmetry": 0.16, "Vzz_axis": "at 78° to its shortest bond (to Ge)", "isotope": "69Ga", "quadrupole_coupling_size_MHz": 8.27, "highest_NQR_line_MHz": 4.15}, "Ge1": {"Vzz_1e21_V_per_m2": 11.6, "asymmetry": 0.52, "isotope": "73Ge", "quadrupole_coupling_size_MHz": 55.0, "highest_NQR_line_MHz": 8.97}, "Ge2": {"Vzz_1e21_V_per_m2": -5.43, "asymmetry": 0.79, "isotope": "73Ge", "quadrupole_coupling_size_MHz": 25.7, "highest_NQR_line_MHz": 4.06}, "Ge3": {"Vzz_1e21_V_per_m2": -9.5, "asymmetry": 0.85, "isotope": "73Ge", "quadrupole_coupling_size_MHz": 45.0, "highest_NQR_line_MHz": 7.04}, "Ge4": {"Vzz_1e21_V_per_m2": -6.06, "asymmetry": 0.21, "isotope": "73Ge", "quadrupole_coupling_size_MHz": 28.7, "highest_NQR_line_MHz": 4.77}, "Ge5": {"Vzz_1e21_V_per_m2": 10.0, "asymmetry": 0.57, "isotope": "73Ge", "quadrupole_coupling_size_MHz": 47.6, "highest_NQR_line_MHz": 7.72}, "Ge6": {"Vzz_1e21_V_per_m2": -6.3, "asymmetry": 0.54, "isotope": "73Ge", "quadrupole_coupling_size_MHz": 29.9, "highest_NQR_line_MHz": 4.86}}}, "ground_state": {"method": "r²SCAN", "program": "dft", "energy_above_hull_meV_per_atom": 1, "magnetic_order": "none"}, "notes_on_the_results": {"notes": ["By Löwdin's projections, Ga1's p orbital along the axis of Vzz holds 0.73 electrons, and the two across it 0.71 each on average; Ga2's p orbital along the axis of Vzz holds 0.68 electrons, and the two across it 0.69 each on average. These counts move charge from anions to cations, so they compare only between sites with like neighbours, and to about 0.03 electron. In our tests an imbalance of under 0.2 electron followed the gradient poorly.", "At Ba1, Ba2, Ba3, Ba4, Ge1, Ge2, Ge3, Ge4, Ge5 and Ge6, a coarser mesh of k-points may change the gradient by up to a quarter, or by 0.04 × 10²¹ V/m² where it is small.", "Where the asymmetry is near 1, Vzz's sign and axis say little."]}, "run_times": {"this_property": ["r²SCAN single point with electric field gradients, 2 runs (28 atoms): 17 s (75 k-points) and 70 s (147 k-points) on 16 vCPUs.", "r²SCAN single point (28 atoms, 120 k-points): 54 s on 16 vCPUs (AMD EPYC).", "Together these used 38 vCPU-minutes."]}}